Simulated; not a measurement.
{"formula": "Rb2AlH5", "space_group": "P4/mmm", "property": "refractive index and optical absorption", "method": {"name": "r²SCAN by independent particles, moved to HSE06's gap, without excitons, local fields, phonons or spin–orbit coupling", "program": "dft", "known_error": "In our tests on 54 crystals with direct gaps over 1.2 eV, it missed the refractive index measured below the gap by 3% on average, while Abbe numbers were about a quarter too high, and absorption near the edge was often only half the measured."}, "notes": ["The onsets share the error of HSE06's gap. In our tests on 150 semiconductors to which it gave 1 to 4 eV, HSE06 missed the measured gap by 0.3 eV on average, and was up to about 1 eV too narrow in ionic ones.", "Coordinates of k are in the reciprocal axes of the conventional cell.", "The remaining notes are on the crystal's structure and ground state.", "The gap in r²SCAN is typically 20 to 30% too narrow, by our tests."], "caution": "The crystal's structure or ground state is in some doubt; see the notes after the results.", "structure": {"cell": {"a": 6.105, "c": 3.723}, "sites": [["Rb", "2e", 0, 0.5, 0.5], ["Al", "1a", 0, 0, 0], ["H", "1b", 0, 0, 0.5], ["H", "4j", 0.2007, 0.2007, 0]], "relaxed_in": "r²SCAN", "starting_structure": "a calculated one, made by putting other elements into a structure from the Materials Project or the Crystallography Open Database and relaxing it with the learned potential PET-OMat"}, "values": {"refractive_index_at_long_wavelengths": 1.68, "electronic_permittivity": 2.81, "refractive_index_at_589_nm": 1.72, "refractive_index_at_589_nm_by_polarisation": {"across c": 1.7, "along c": 1.75}, "birefringence_at_long_wavelengths": 0.049, "birefringence_at_589_nm": 0.055, "abbe_number": 24, "onset_of_direct_absorption_at_1_per_μm_eV": 4.24, "onset_above_band_gap_eV": 1.0, "onset_of_direct_absorption_at_10_per_μm_eV": 4.59, "direct_absorption_at_589_nm_per_μm": 0, "efficiency_of_an_ideal_solar_cell_0.5_μm_thick_by_direct_absorption_percent": 0.0}, "ground_state": {"method": "r²SCAN", "program": "dft", "energy_above_hull_meV_per_atom": 0, "magnetic_order": "none"}, "notes_on_the_results": {"notes": ["Every transition is moved up by 0.57 eV, which makes the least direct gap 3.69 eV, as in HSE06. The band gap in HSE06 is 3.24 eV, and without phonons nothing is absorbed between the two.", "The transition across r²SCAN's least direct gap, at a point near k = (0, 0, 0.24), is forbidden or nearly so: its Kane energy 2|p|²/m is under 0.01 eV. The first transition at that point whose mean Kane energy is 1 eV or more lies 1.41 eV higher.", "Direct absorption that is under 1 per μm, but can still matter in a thick piece, begins at the least direct gap of 3.69 eV.", "Some polarisation reaches 1 per μm at 4.15 eV, and at 4.51 eV all of them do, a spread of 0.37 eV. By axis, it is first reached at 4.15 eV across c and 4.51 eV along c.", "Up to 11 eV, the mean ε₂, smoothed by 0.1 eV, has peaks of 1.4 at 4.8 eV, 3.7 at 6.8 eV, 3.6 at 7.4 eV and 4.0 at 8.3 eV.", "The remaining notes are on the crystal's structure and ground state.", "Learned potentials relaxed some other structures of this formula and put them higher, and DFT didn't calculate them, so one may still be lower."]}, "run_times": {"this_property": ["HSE06 single point with band energies (8 atoms, 64 k-points, bands at 3 k-points): 4 s on 16 vCPUs (AMD EPYC).", "r²SCAN single point with independent-particle optics (8 atoms, 128 k-points, 42 bands, k·p interpolation between the k-points): 21 s on 4 vCPUs (AMD EPYC).", "r²SCAN single point with independent-particle optics (8 atoms, 128 k-points, 1 k-point for the optics, 15 empty bands): 5 s on 4 vCPUs (AMD EPYC).", "Together these used 2.8 vCPU-minutes."]}}